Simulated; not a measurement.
{"formula": "PtRhS4", "space_group": "C2/m", "property": "relaxed structure and formation energy", "method": {"name": "r²SCAN+rVV10", "program": "dft", "known_error": "On layered crystals in our tests, it missed measured formation enthalpies by 0.08 eV per atom and volumes by 1.9% on average. Its competing phases and elements may have used any of our builds. Put on one zero, their energies agreed within 0.13 meV per atom in nine of ten, but about one magnetic run in fifty ended in another state."}, "notes": ["A learned potential took the relaxation's first steps, and DFT finished it. No distortion of lower symmetry was looked for, except any that an order of spins or orbitals brings, so the crystal may be unstable against one.", "The values with spin–orbit coupling rest on a further run, with no atom moved. All the others leave it out.", "The hull is built from a list of measured and predicted phases of these elements, in the same method. Most of those were relaxed by a learned potential and then loosely by DFT, which in a few left the potential's cell as it was.", "In our tests the cohesive energies of 22 transition metals missed by 0.4 eV per atom on average, and a compound carries its elements' errors in proportion.", "The states at the Fermi level are averaged over about 0.1 eV.", "A label such as S1 counts that element's sites, in the structure's order.", "The formation energy is relative to fcc Pt, fcc Rh and orthorhombic S₈.", "Our list of phases has no other structure of this formula, so none was compared."], "values": {"formation_energy_eV_per_atom": -0.457, "energy_above_hull_meV_per_atom": 59, "cohesive_energy_eV_per_atom": 4.5, "band_gap_eV": 0.0, "states_at_fermi_level_per_eV_per_atom": 0.27, "unenhanced_sommerfeld_coefficient_mJ_per_K2_per_mol_of_atoms": 0.63, "density_g_per_cm3": 6.85, "volume_Å3_per_atom": 17.22, "magnetic_order": "none", "formation_energy_with_spin_orbit_eV_per_atom": -0.459, "band_gap_with_spin_orbit_eV": 0.0, "states_at_fermi_level_with_spin_orbit_per_eV_per_atom": 0.27, "dimensions_of_bonding": 2, "is_polar": false, "nearest_neighbours_Å": {"Rh–S": 2.36, "Pt–S": 2.38}, "neighbours": {"Pt": "6 S (4 at 2.38 and 2 at 2.39 Å) [PtS₆ octahedron, angles 83 to 97°]", "Rh": "6 S (2 at 2.36 and 4 at 2.37 Å) [RhS₆ octahedron, angles 84 to 96°]", "S1": "2 Rh at 2.37 Å and 1 Pt at 2.39 Å", "S2": "1 Rh at 2.36 Å and 2 Pt at 2.38 Å"}, "shortest_distances_of_other_pairs_Å": {"Pt–Pt": 3.53, "Rh–Rh": 3.53, "Pt–Rh": 3.54}, "lowest_mixture_of_other_formulas": [{"formula": "PtS2", "space_group": "P-3m1", "share_of_atoms": 0.5, "formation_energy_eV_per_atom": -0.444, "structure_is_from": "the Materials Project"}, {"formula": "RhS2", "space_group": "Pnma", "share_of_atoms": 0.5, "formation_energy_eV_per_atom": -0.588, "structure_is_by_analogy": true}], "energy_above_that_mixture_meV_per_atom": 59}, "structure": {"cell": {"a": 11.336, "b": 3.529, "c": 6.136, "beta": 122.66}, "sites": [["Pt", "2a", 0, 0, 0], ["Rh", "2d", 0, 0.5, 0.5], ["S", "4i", 0.1267, 0, 0.4617], ["S", "4i", 0.3734, 0, 0.0436]], "relaxed_in": "r²SCAN+rVV10", "before_relaxation": {"source": "a calculated one from the Alexandria database", "space_group": "C2/m", "cell": {"a": 11.538, "b": 3.563, "c": 6.208, "beta": 122.37}, "sites": [["Pt", "2a", 0, 0, 0], ["Rh", "2d", 0, 0.5, 0.5], ["S", "4i", 0.1242, 0, 0.4585], ["S", "4i", 0.3761, 0, 0.0468]]}}, "notes_on_the_results": {"notes": ["Through its 6 S, Pt shares edges with 2 Pt and 4 Rh. Through its 6 S, Rh shares edges with 4 Pt and 2 Rh.", "The strongest bonds, judged by their lengths, form layers, and the shortest contact between those is S–S at 3.10 Å.", "No lower state came from starting with parallel or opposed spins."]}, "run_times": {"relaxation_and_ground_state": ["The learned potential PET-MAD, first guess at the structure, which DFT may not use (6 atoms): 19 s on 4 vCPUs (AMD EPYC).", "r²SCAN+rVV10 single point, 7 runs (6 atoms): from 7 s (300 k-points, spin-polarised, light settings) to 16 s (96 k-points, spin-polarised) on 4 vCPUs, summing to 87 s.", "r²SCAN+rVV10 single point, 4 runs (12 atoms, spin-polarised, light settings): from 6 s (150 k-points) to 10 s (180 k-points) on 16 vCPUs (AMD EPYC), summing to 32 s.", "r²SCAN+rVV10 relaxation, 2 runs (6 atoms): 9 s (384 k-points, 7 steps) and 26 s (864 k-points, 6 steps) on 16 vCPUs.", "r²SCAN+rVV10 single point with band energies (6 atoms, 480 k-points, bands at 572 k-points): 9 s on 16 vCPUs (Intel Xeon).", "r²SCAN+rVV10 single point with density of states (6 atoms, 192 k-points, 1,536-point k-mesh for the density of states): 7 s on 16 vCPUs (AMD EPYC).", "r²SCAN+rVV10+SOC single point with density of states (6 atoms, 192 k-points, 1,536-point k-mesh for the density of states): 13 s on 16 vCPUs (AMD EPYC).", "Together these used 33 vCPU-minutes."]}}